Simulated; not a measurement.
{"formula": "Mg2HgCdSe4", "space_group": "I-42m", "property": "Seebeck coefficient against doping and temperature", "of": {"carriers": "electrons"}, "method": {"name": "Boltzmann equation at a constant relaxation time, on HSE06's bands with spin–orbit coupling, as our own script fitted them to its levels and r²SCAN's", "program": "The DFT code and BoltzTraP2 26.3.1"}, "notes": ["BoltzTraP2 interpolated the bands from 92 k-points that symmetry leaves distinct, and misses further points near the edges by about 2 meV.", "Each mass is that of one parabolic band with as many electrons and the same conductivity or Seebeck coefficient.", "The values without an axis are for grains of all orientations side by side.", "While one sign of carrier conducts, the coefficient depends on how the relaxation time changes with energy, and not on its length. The second set of values has scattering in proportion to the density of states, which in doped crystals missed measurements by more, nearly always falling short, and sometimes had the wrong sign.", "The highest power factor is sought among the dopings of 10¹⁷ to 10²¹ per cm³ that give the coefficient the carriers' own sign, and leave the Fermi level within 0.5 eV of the gap.", "Doping only moves the Fermi level in the static crystal's bands, which is crude at 10²¹ per cm³. Phonon drag and polarons are left out, and whether the crystal can be so doped or so heated isn't calculated.", "The remaining notes are on the crystal's structure and ground state.", "The gap in r²SCAN+rVV10 is typically 20 to 30% too narrow, by our tests.", "With spin–orbit coupling a gap in r²SCAN+rVV10 is usually too narrow, so it needn't be nearer the real one than the gap without."], "caution": "Some of these results are doubtful; see the notes after them.", "values": {"net_doping_per_cm3": [1e+18, 1e+19, 1e+20, 1e+21], "seebeck_coefficient_microvolt_per_K": {"300 K": [-258, -96, -25, null], "600 K": [-348, -165, -51, null], "900 K": [-404, -214, -75, null]}, "seebeck_coefficient_with_scattering_by_density_of_states_microvolt_per_K": {"300 K": [-208, -62, -8, null], "600 K": [-294, -117, -18, null], "900 K": [-345, -159, -30, null]}, "seebeck_coefficient_by_axis_microvolt_per_K": {"a": {"300 K": [-258, -96, -25, null], "600 K": [-348, -165, -50, null], "900 K": [-403, -214, -75, null]}, "c": {"300 K": [-258, -97, -26, null], "600 K": [-349, -166, -51, null], "900 K": [-404, -215, -76, null]}}, "conductivity_over_relaxation_time_1e18_per_ohm_m_s": {"300 K": [0.17, 1.6, 12, null], "600 K": [0.16, 1.5, 12, null], "900 K": [0.15, 1.5, 12, null]}, "conductivity_over_relaxation_time_by_axis_1e18_per_ohm_m_s": {"a": {"300 K": [0.18, 1.7, 13, null], "600 K": [0.17, 1.6, 13, null], "900 K": [0.16, 1.5, 12, null]}, "c": {"300 K": [0.16, 1.5, 11, null], "600 K": [0.15, 1.4, 11, null], "900 K": [0.14, 1.3, 11, null]}}, "fermi_level_above_the_conduction_band_bottom_eV": {"300 K": [-0.01, 0.1, 0.41, null], "600 K": [-0.08, 0.07, 0.41, null], "900 K": [-0.17, 0.03, 0.39, null]}, "conductivity_mass_in_electron_masses": {"300 K": [0.16, 0.17, 0.23, null], "600 K": [0.17, 0.18, 0.23, null], "900 K": [0.19, 0.19, 0.24, null]}, "seebeck_mass_in_electron_masses": {"300 K": [0.16, 0.16, 0.18, null], "600 K": [0.16, 0.16, 0.18, null], "900 K": [0.17, 0.17, 0.19, null]}, "highest_power_factor_over_relaxation_time_1e10_W_per_m_K2_s": {"300 K": 1.6, "600 K": 4.3, "900 K": 7.8}, "doping_at_that_power_factor_per_cm3": {"300 K": 5e+18, "600 K": 2e+19, "900 K": 3e+19}, "seebeck_coefficient_at_that_power_factor_microvolt_per_K": {"300 K": -132, "600 K": -137, "900 K": -136}, "gap_of_these_bands_eV": 1.87}, "structure": {"cell": {"a": 6.047, "c": 11.946}, "sites": [["Mg", "4d", 0, 0.5, 0.25], ["Hg", "2a", 0, 0, 0], ["Cd", "2b", 0, 0, 0.5], ["Se", "8i", 0.2481, 0.2481, 0.3686]], "relaxed_in": "r²SCAN+rVV10", "starting_structure": "a calculated one from the Alexandria database"}, "ground_state": {"method": "r²SCAN+rVV10", "program": "dft", "energy_above_hull_meV_per_atom": 26, "magnetic_order": "none"}, "notes_on_the_results": {"notes": ["The bands are r²SCAN's, corrected by a fit to HSE06's own levels at 36 k-points. Near the edges the fit misses a point that is left out of it by about 1 meV, on average.", "The bands have a gap of 1.87 eV, against a gap of 1.44 eV in r²SCAN with spin–orbit coupling.", "Within 0.3 eV of their bottom, the conduction bands have minima at Γ (one valley).", "A null Seebeck coefficient at one doping is where the Fermi level would lie over 0.5 eV beyond the gap, which wasn't calculated."], "on_the_method": {"known_error": "In our only tests with gaps over 1 eV in r²SCAN, on three oxides and TiCoSb, whose gaps reach 2.2 eV, it fell short of all 14 measured coefficients, typically by a third."}}, "run_times": {"this_property": ["r²SCAN single point, 2 runs (8 atoms): 9 s (75 k-points) and 14 s (200 k-points) on 4 vCPUs (AMD EPYC).", "r²SCAN single point with band energies, 2 runs (8 atoms, 75 k-points): 8 s (bands at 3 k-points) and 26 s (bands at 49 k-points) on 4 vCPUs (AMD EPYC).", "r²SCAN+SOC single point with band energies, 3 runs (8 atoms, 75 k-points): from 15 s (bands at 20 k-points) to 33 s (bands at 70 k-points) on 16 vCPUs (AMD EPYC), summing to 64 s.", "r²SCAN+SOC single point with band energies, 2 runs (8 atoms, 75 k-points): 24 s (bands at 3 k-points) and 35 s (bands at 5 k-points) on 4 vCPUs (AMD EPYC).", "Gaussian-process model of a hybrid's correction to the bands, 3 runs: 1 s each on 4 vCPUs (Intel Xeon), summing to 3 s.", "HSE06+SOC single point with band energies, 2 runs (8 atoms, 16 k-points, light settings): 2.7 min (bands at 13 k-points) and 4.6 min (bands at 18 k-points) on 16 vCPUs (AMD EPYC).", "BoltzTraP2, band interpolation and Boltzmann transport (8 atoms, 12 bands, 92 irreducible k-points): 10 s on 4 vCPUs (Intel Xeon).", "BoltzTraP2, band interpolation and search for valleys (8 atoms, 12 bands, 92 irreducible k-points): 6 s on 4 vCPUs (Intel Xeon).", "Together these used 2.4 vCPU-hours."]}}